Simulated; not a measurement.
{"formula": "YPtP", "space_group": "P-6m2", "property": "thermal expansion", "method": {"name": "the quasi-harmonic approximation to first order (Grüneisen's relation), by finite displacements in r²SCAN", "program": "The DFT code for the forces and stresses, with our own scripts for the phonons and their sums", "known_error": "In our test of r²SCAN on 24 metals, mostly elements, the mean coefficient near 300 K was typically 10% from the measured one, and nine in ten were within 27%, while along an axis r²SCAN and PBEsol differed by up to 7 × 10⁻⁶/K in seven metals, and by 17 in a layered one."}, "notes": ["The phonons are frozen waves at 6 special wavevectors, in supercells of up to 12 atoms, with the crystal pulled and pushed by up to 0.8%.", "The modes and the stiffness are kept as at 0 K, so above 300 K a real crystal's coefficient usually rises further than these do.", "The full quasi-harmonic approximation, which lets the crystal soften as it swells, is no surer than the first order. Here the full approximation takes each frequency as a straight line in the strain. In our test on seven cubic crystals, a fifth to a third of its rise over the first-order value came from that simplification.", "In our test, a finer set of wavevectors typically moved the Grüneisen parameter of a group of modes by under 0.1, but by up to 0.4, and its mean frequency by up to 6%.", "The listed modes are at the volume of 0 K, and their Grüneisen parameters are for pressure from all sides. A single mode's is less sure than a group's, above all at a low frequency.", "In a metal the axes are much less sure than their mean.", "Left out are defects, melting and other changes of phase, and any anharmonicity beyond the modes' shift with strain.", "A mean coefficient is over the directions, and at one temperature unless a range is named. The bulk moduli are Reuss's bound. Those at 0 and 300 K are the static lattice's at those temperatures' volumes, so they have only the softening that comes from swelling. The modes are grouped by frequency, and their Grüneisen parameters are weighted by heat capacity. Those, the thermal pressures and any compliances are at the volume of 0 K with zero-point motion, and the mean coefficient is the thermal pressure over three times the modulus there.", "Wavevectors q are in the reciprocal axes of the conventional cell.", "The values leave out spin–orbit coupling."], "structure": {"cell": {"a": 4.101, "c": 3.92}, "sites": [["Y", "1a", 0, 0, 0], ["Pt", "1d", "1/3", "2/3", 0.5], ["P", "1f", "2/3", "1/3", 0.5]], "relaxed_in": "r²SCAN", "starting_structure": "a calculated one from the Materials Project"}, "values": {"mean_linear_expansion_at_300_K_1e-6_per_K": 9.1, "expansion_by_axis_at_300_K_1e-6_per_K": {"a": 7.7, "b": 7.7, "c": 12.0}, "thermal_pressure_by_axis_at_300_K_MPa_per_K": {"a": 4.1, "b": 4.1, "c": 3.2}, "compliances_at_0_K_per_TPa": {"S11 + S12": 3.13, "S13": -1.57, "S33": 7.82}, "mean_linear_expansion_by_temperature_1e-6_per_K": {"100 K": 6.3, "200 K": 8.5, "300 K": 9.1, "400 K": 9.4, "500 K": 9.6, "700 K": 9.7, "1000 K": 9.8, "1300 K": 9.9}, "mean_linear_expansion_from_300_to_1000_K_1e-6_per_K": 9.6, "fully_quasi_harmonic_expansion_at_300_K_1e-6_per_K": 9.6, "mean_gruneisen_parameter_at_300_K": 1.72, "mean_frequency_by_third_of_the_modes_cm-1": {"lowest": 81, "middle": 131, "highest": 290}, "gruneisen_parameter_by_third_of_the_modes": {"lowest": 1.3, "middle": 2.3, "highest": 1.6}, "part_of_mean_expansion_by_third_of_the_modes_1e-6_per_K": {"lowest": 2.4, "middle": 4.1, "highest": 2.5}, "thermal_pressure_at_300_K_MPa_per_K": 3.5, "zero_point_swelling_percent_of_volume": 0.35, "volume_at_300_K_Å3_per_atom": 19.21, "density_at_300_K_g_per_cm3": 9.08, "static_bulk_modulus_GPa": 130, "bulk_modulus_at_0_K_GPa": 128, "bulk_modulus_at_300_K_GPa": 126, "heat_capacity_at_constant_pressure_at_300_K_J_per_K_mol_atoms": 23.9, "specific_heat_at_300_K_J_per_g_K": 0.227, "electrons_part_of_heat_capacity_J_per_K_mol_atoms": 0.2, "calculated_wavevectors": [{"at": "q = (1/4, 0, 0)", "percent_of_zone": 12.5, "modes_as_cm-1_and_gruneisen_parameter": [[50, 1.7], [52, 2.1], [101, 1.8], [101, 1.5], [120, 2.7], [135, 2.1], [169, 2.0], [331, 1.73], [333, 1.61]]}, {"at": "q = (1/4, 1/4, 0)", "percent_of_zone": 12.5, "modes_as_cm-1_and_gruneisen_parameter": [[76, 2.1], [85, 1.5], [104, 1.8], [116, 1.9], [127, 2.2], [146, 2.1], [147, 1.7], [354, 1.46], [362, 1.49]]}, {"at": "q = (1/4, 0, 1/4)", "percent_of_zone": 25.0, "modes_as_cm-1_and_gruneisen_parameter": [[56, 0.1], [62, 2.1], [101, 1.8], [119, 2.6], [130, 2.2], [138, 2.3], [187, 1.69], [329, 1.74], [332, 1.62]]}, {"at": "q = (1/4, 1/4, 1/4)", "percent_of_zone": 25.0, "modes_as_cm-1_and_gruneisen_parameter": [[73, 0.4], [90, 1.5], [108, 1.9], [129, 2.3], [139, 2.2], [141, 2.5], [175, 1.25], [352, 1.45], [363, 1.47]]}, {"at": "q = (1/4, 0, 1/2)", "percent_of_zone": 12.5, "modes_as_cm-1_and_gruneisen_parameter": [[61, -0.9], [73, 2.4], [95, 1.8], [118, 2.5], [127, 2.3], [161, 2.5], [197, 1.37], [326, 1.69], [330, 1.6]]}, {"at": "q = (1/4, 1/4, 1/2)", "percent_of_zone": 12.5, "modes_as_cm-1_and_gruneisen_parameter": [[65, -1.5], [93, 1.6], [112, 1.8], [125, 1.9], [139, 2.5], [151, 2.6], [195, 1.35], [352, 1.42], [363, 1.43]]}]}, "ground_state": {"method": "r²SCAN", "program": "dft", "energy_above_hull_meV_per_atom": 0, "magnetic_order": "none"}, "notes_on_the_results": {"notes": ["The wavevectors were chosen by the learned potentials PET-MAD and PET-OMat, which give 12.5 and 7.6 × 10⁻⁶/K for the mean coefficient at 300 K, on structures that the potentials relaxed and DFT didn't. To judge by them, this set may miss the mean coefficient by 0.3 × 10⁻⁶/K, and an axis by 0.9.", "Modes with a negative Grüneisen parameter cancel 2% of what the rest adds to the mean coefficient.", "In DFT the crystal has no imaginary mode at the wavevectors that were calculated for these numbers, near the volume that zero-point motion gives it. The electrons are smeared by 0.25 eV, which can hide an instability that comes from states near the Fermi level. The crystal is stable throughout the zone in the learned potentials PET-MAD and PET-OMat, on structures that the potentials relaxed and DFT didn't.", "A separate calculation of its harmonic spectrum, by frozen waves, found no imaginary mode at its own wavevectors."]}, "run_times": {"this_property": ["The learned potential PET-OMAD, relaxation, and quasi-harmonic phonons in supercells (3-atom unit cell): 44 s on 4 vCPUs (AMD EPYC).", "The learned potential PET-MAD, relaxation, and quasi-harmonic phonons in supercells (3-atom unit cell): 58 s on 4 vCPUs (AMD EPYC).", "The learned potential PET-OMat, relaxation, and quasi-harmonic phonons in supercells (3-atom unit cell): 45 s on 4 vCPUs (AMD EPYC).", "r²SCAN single point, 22 runs: from 13 s (3 atoms, 2,940 k-points) to 55 s (12 atoms, 112 k-points) on 4 vCPUs (AMD EPYC), summing to 11 min.", "r²SCAN single point, 80 runs (12 atoms): from 8 s (128 k-points) to 18 s (120 k-points) on 16 vCPUs, summing to 17 min.", "Together these used 5.3 vCPU-hours."]}}